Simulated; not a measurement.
{"material": "amorphous SiO₂/largely crystalline HfO₂ with an oxide layer of 75% Sm and 25% Ti", "family": "dipole layers between amorphous silica and largely crystalline hafnia", "design": {"dopant": "Ti", "codopant": "Sm", "share": 75}, "added_cations_1e14_per_cm2": {"Sm": 5.44, "Ti": 1.81}, "method": "Learned potentials made this structure. NEP89 quenched the two films, and PET-MAD relaxed them, and then, with every mass set to 25 u, melted the middle of the stack at 5000 K, held it at 3200 K for 4.5 ps, cooled it to 1400 K in 9 ps and then to 100 K, and relaxed it. r²SCAN in our DFT code at 500 eV (PAW, Γ point, dipole correction) then relaxed it for up to 12 steps, towards 0.12 eV/Å. Atoms tagged 0 stayed where the potentials put them, and those tagged 2 moved as one body. The undoped stacks' and crystalline oxides' values were calculated beforehand in our DFT code, with the same PAW files. A threshold shift is the vacuum step of a blank, which is the same stack with a layer of HfO₂, less this stack's. The learned potential is poor for open 4f shells, so it melted Y in place of Sm, and only the DFT relaxation tells the two apart. There Sm is trivalent, with its 4f electrons held in the core, so their levels are left out of the gap.", "check_against_measurements": "This method missed its check: for six elements, differences between mean shifts were 0.32 V off, where 0.25 was allowed and predicting no change gives 0.44. That supports a large change's direction, and not its size. The other quantities are unchecked. No measured shift was compared for Sm. Measured with Ti alone, in other stacks: about +0.25 V for 1 nm of its oxide (Maeng et al., Applied Physics Letters 96, 082905, 2010).", "limits": "There is no silicon channel, gate metal or fixed charge, and the layer was put at the interface by hand. The potentials have no explicit long-range electrostatics. PET-MAD's energies favour large dipoles more than r²SCAN's do, so it probably exaggerates differences between layers. The slab's free faces can set its gap. The melt's height is fixed by an assumed volume for each oxide, which the added thickness mostly repeats.", "note": "This is one small glass. Its step scatters from glass to glass by 0.6 to 1.2 V, depending on the layer, so only the mean of many is a prediction. A state's shares are as our DFT code divides it among the atoms, and another division would give other shares.", "caution": "Some of these results are doubtful; see the notes after them.", "zero_of_the_shifts": "The blank only adds HfO₂ to HfO₂, which should shift nothing, yet its vacuum step lies 0.26 ± 0.05 V from that of the stack with no layer, for an unknown cause. So the zero of these shifts is unsure by about that much, and those from the blank were mostly more negative than the measured ones.", "threshold_shift_of_all_cells_V": {"mean": -0.375, "standard_error": 0.073, "cells": 128, "mean_from_the_stack_with_no_layer": -0.11}, "r2SCAN": {"vacuum_step_hafnia_less_silica_eV": -1.958, "slab_gap_eV": 3.216, "highest_filled_state_shares": {"O": 0.95, "Si": 0.04, "Hf": 0.0, "Sm": 0.01, "Ti": 0.0}, "lowest_empty_state_shares": {"O": 0.23, "Si": 0.01, "Hf": 0.03, "Sm": 0.02, "Ti": 0.71}, "threshold_shift_V": 0.277, "largest_force_left_eV_per_angstrom": 0.113, "dopants": {"Sm": {"effective_coordination_number": 5.31, "oxygen_bond_angstrom": 2.337, "share_of_its_oxygens_on_Si": 0.57, "share_of_its_oxygens_on_Hf": 0.43}, "Ti": {"effective_coordination_number": 4.13, "oxygen_bond_angstrom": 1.859, "share_of_its_oxygens_on_Si": 0.44, "share_of_its_oxygens_on_Hf": 0.33}}, "Si_O_Si_bridges": 40, "oxygens_on_one_Si": 16, "O_O_bonds": 0}, "structure_from_the_learned_potentials": {"cell_angstrom": [10.5, 10.5, 29.0], "elements": "O O Si O O Si O Si Si O O O Si O O O O O O O O O O Si O O O O O Si Si O Si Si O O O O Si O O O O Si Si O Si Si Si O O Si Si O Si O O O Si O O O Si O Si O O Si O O O Si O O Hf O O O Hf O Hf O O O O O O Hf O O Hf O O O O O Hf O Hf O Hf O Hf O Hf Hf O Hf Hf Hf O Hf O O Hf O O Hf O Hf O Hf O O O O O O O O Hf Hf O Hf O O O O Hf O Hf O O O O O O Sm O Ti Sm O O Sm O Sm O O Ti Sm O O O Sm O", "tags": "101110010000011110111100011001100101111000100010100000101101001000011010121221211211122112111121122211222212222121212122112212211112111222211212111111111111111111111", "positions_angstrom": [[6.374, 7.048, 10.762], [4.267, 9.809, 8.612], [7.111, 3.455, 11.25], [6.915, 4.35, 12.645], [2.23, 7.819, 16.421], [1.011, 0.326, 6.565], [6.202, 9.382, 6.692], [2.246, 2.929, 13.234], [4.406, 6.244, 7.034], [1.91, 1.123, 5.464], [3.037, 5.492, 7.425], [6.726, 3.792, 5.004], [10.164, 8.204, 6.452], [1.165, 6.936, 9.903], [8.756, 3.408, 11.143], [1.934, 3.227, 11.673], [8.308, 5.554, 14.684], [7.624, 4.59, 7.422], [2.104, 9.461, 10.222], [2.879, 1.393, 9.802], [6.508, 1.992, 11.458], [9.176, 0.784, 11.434], [8.337, 10.475, 7.683], [10.288, 6.881, 8.994], [7.386, 8.302, 8.731], [1.988, 3.896, 9.181], [8.053, 8.928, 11.294], [5.408, 3.419, 7.286], [9.9, 5.67, 7.988], [2.166, 7.901, 10.777], [8.306, 1.22, 14.876], [10.489, 1.35, 7.271], [3.357, 1.663, 5.99], [1.864, 2.634, 10.174], [8.288, 2.269, 6.351], [10.337, 7.155, 15.655], [3.714, 7.392, 10.638], [4.788, 6.42, 12.798], [7.736, 7.795, 10.239], [9.252, 4.658, 5.5], [2.946, 2.609, 7.272], [0.332, 9.541, 5.839], [6.971, 0.4, 14.322], [2.288, 4.052, 7.6], [7.985, 3.82, 6.032], [8.599, 2.178, 8.986], [9.335, 2.05, 10.458], [4.647, 9.438, 7.071], [2.815, 10.404, 9.119], [0.233, 6.815, 5.818], [1.908, 10.267, 7.789], [6.268, 4.406, 8.276], [8.918, 1.454, 7.589], [4.84, 5.424, 5.668], [9.087, 6.119, 16.006], [10.433, 8.205, 8.067], [9.584, 0.628, 14.12], [6.477, 4.068, 9.848], [7.622, 9.087, 7.346], [9.052, 6.856, 10.05], [4.16, 0.255, 6.218], [5.475, 5.844, 8.242], [7.366, 4.279, 14.234], [4.175, 7.852, 6.824], [10.364, 5.351, 6.456], [8.543, 8.26, 6.293], [1.026, 4.237, 6.599], [5.061, 7.496, 11.581], [5.107, 8.915, 12.406], [4.233, 2.712, 5.074], [8.308, 0.79, 16.477], [5.255, 3.833, 5.69], [10.438, 5.971, 18.68], [6.598, 0.717, 23.935], [6.732, 2.683, 19.812], [6.601, 4.217, 23.945], [1.347, 0.715, 23.936], [5.428, 4.254, 20.377], [2.642, 9.458, 23.567], [5.11, 6.008, 18.243], [9.552, 4.033, 18.573], [9.368, 2.465, 22.176], [0.266, 9.091, 18.133], [8.031, 2.843, 14.652], [0.341, 2.511, 18.114], [9.04, 7.717, 23.988], [6.646, 5.964, 21.984], [3.938, 4.164, 18.203], [9.778, 4.733, 16.61], [6.643, 9.467, 21.978], [6.36, 6.013, 19.833], [0.259, 0.638, 20.053], [5.57, 9.482, 18.251], [5.394, 7.774, 20.37], [6.647, 2.473, 21.982], [3.141, 6.004, 14.646], [1.598, 5.968, 19.83], [1.395, 5.961, 21.984], [2.645, 2.461, 23.569], [6.599, 7.718, 23.937], [6.716, 9.3, 19.886], [2.99, 9.589, 18.252], [7.894, 9.464, 23.562], [4.115, 9.46, 22.176], [10.481, 0.715, 22.462], [7.895, 2.463, 23.566], [2.852, 0.659, 20.221], [7.895, 5.964, 23.569], [2.644, 5.959, 23.571], [10.48, 7.714, 22.463], [3.788, 7.711, 23.994], [4.229, 0.707, 18.622], [3.793, 4.209, 23.996], [8.397, 9.717, 18.851], [5.229, 7.711, 22.466], [0.221, 7.81, 20.384], [4.117, 5.961, 22.183], [9.719, 0.656, 18.033], [1.347, 7.711, 23.939], [10.484, 4.214, 22.466], [2.6, 5.861, 17.942], [1.66, 9.424, 19.825], [9.039, 0.711, 23.987], [9.366, 9.465, 22.17], [2.717, 7.634, 19.748], [3.787, 0.706, 23.989], [1.397, 2.471, 21.982], [0.406, 1.983, 10.075], [8.454, 2.159, 18.936], [5.787, 0.734, 20.219], [9.365, 7.735, 18.753], [5.234, 4.213, 22.47], [0.158, 4.026, 20.309], [1.59, 2.343, 19.837], [8.292, 6.932, 17.17], [4.12, 2.464, 22.182], [1.393, 9.462, 21.98], [9.043, 4.212, 23.99], [5.229, 0.711, 22.464], [2.685, 4.18, 19.848], [3.795, 7.722, 17.752], [1.35, 4.214, 23.944], [2.114, 1.325, 13.52], [9.367, 5.964, 22.18], [0.681, 0.346, 16.56], [4.277, 0.758, 16.494], [1.783, 8.16, 12.324], [5.97, 10.028, 16.12], [1.481, 9.372, 14.519], [0.838, 8.891, 16.095], [0.535, 10.428, 12.744], [2.869, 2.188, 18.248], [5.945, 4.57, 14.997], [1.569, 5.325, 15.96], [7.823, 7.478, 19.959], [7.003, 0.049, 12.118], [5.408, 2.588, 18.359], [3.207, 3.856, 16.414], [4.501, 5.007, 13.957], [2.325, 1.789, 15.986], [7.751, 4.569, 19.338], [4.716, 8.283, 15.935], [3.798, 3.463, 13.384], [3.349, 8.106, 14.058], [1.41, 3.579, 14.469]]}, "structure_after_r2SCAN": {"cell_angstrom": [10.5, 10.5, 29.0], "elements": "O O Si O O Si O Si Si O O O Si O O O O O O O O O O Si O O O O O Si Si O Si Si O O O O Si O O O O Si Si O Si Si Si O O Si Si O Si O O O Si O O O Si O Si O O Si O O O Si O O Hf O O O Hf O Hf O O O O O O Hf O O Hf O O O O O Hf O Hf O Hf O Hf O Hf Hf O Hf Hf Hf O Hf O O Hf O O Hf O Hf O Hf O O O O O O O O Hf Hf O Hf O O O O Hf O Hf O O O O O O Sm O Ti Sm O O Sm O Sm O O Ti Sm O O O Sm O", "tags": "101110010000011110111100011001100101111000100010100000101101001000011010121221211211122112111121122211222212222121212122112212211112111222211212111111111111111111111", "positions_angstrom": [[6.371, 6.942, 10.683], [4.267, 9.809, 8.612], [6.945, 3.326, 11.197], [6.623, 4.129, 12.622], [2.101, 7.398, 16.194], [1.011, 0.326, 6.565], [6.202, 9.382, 6.692], [2.25, 2.654, 13.073], [4.406, 6.244, 7.034], [1.91, 1.123, 5.464], [3.037, 5.492, 7.425], [6.726, 3.792, 5.004], [10.164, 8.204, 6.452], [1.197, 6.838, 9.798], [8.59, 3.278, 11.232], [2.069, 3.264, 11.593], [8.156, 5.349, 14.464], [7.624, 4.59, 7.422], [2.109, 9.376, 10.191], [2.812, 1.352, 9.787], [6.276, 1.894, 11.246], [8.95, 0.642, 11.302], [8.337, 10.475, 7.683], [10.288, 6.881, 8.994], [7.386, 8.302, 8.731], [1.852, 3.832, 9.137], [8.066, 8.762, 11.364], [5.408, 3.419, 7.286], [9.9, 5.67, 7.988], [2.176, 7.79, 10.676], [8.21, 1.006, 14.734], [10.489, 1.35, 7.271], [3.357, 1.663, 5.99], [1.804, 2.593, 10.16], [8.288, 2.269, 6.351], [10.128, 6.907, 15.511], [3.708, 7.274, 10.492], [4.703, 6.15, 12.614], [7.739, 7.717, 10.223], [9.252, 4.658, 5.5], [2.946, 2.609, 7.272], [0.332, 9.541, 5.839], [6.899, 0.185, 14.148], [2.288, 4.052, 7.6], [7.985, 3.82, 6.032], [8.599, 2.178, 8.986], [9.23, 1.982, 10.487], [4.647, 9.438, 7.071], [2.802, 10.369, 9.115], [0.233, 6.815, 5.818], [1.908, 10.267, 7.789], [6.268, 4.406, 8.276], [8.918, 1.454, 7.589], [4.84, 5.424, 5.668], [8.902, 5.834, 15.83], [10.433, 8.205, 8.067], [9.546, 0.51, 14.026], [6.436, 4.068, 9.834], [7.622, 9.087, 7.346], [9.068, 6.812, 10.044], [4.16, 0.255, 6.218], [5.475, 5.844, 8.242], [7.213, 4.044, 14.168], [4.175, 7.852, 6.824], [10.364, 5.351, 6.456], [8.543, 8.26, 6.293], [1.026, 4.237, 6.599], [5.018, 7.282, 11.483], [5.012, 8.674, 12.349], [4.233, 2.712, 5.074], [8.159, 0.527, 16.315], [5.255, 3.833, 5.69], [10.245, 5.579, 18.45], [6.355, 0.294, 23.734], [6.511, 2.269, 19.614], [6.358, 3.794, 23.744], [1.104, 0.292, 23.735], [5.196, 3.835, 20.17], [2.399, 9.035, 23.366], [4.929, 5.59, 18.061], [9.331, 3.651, 18.358], [9.125, 2.042, 21.975], [0.062, 8.672, 17.98], [7.9, 2.623, 14.535], [0.124, 2.141, 17.928], [8.797, 7.294, 23.787], [6.403, 5.541, 21.783], [3.742, 3.753, 18.063], [9.522, 4.407, 16.398], [6.4, 9.044, 21.777], [6.162, 5.592, 19.639], [0.012, 0.234, 19.877], [5.3, 9.014, 18.118], [5.172, 7.345, 20.175], [6.404, 2.051, 21.781], [3.086, 5.575, 14.43], [1.379, 5.571, 19.637], [1.152, 5.538, 21.783], [2.402, 2.038, 23.368], [6.356, 7.295, 23.736], [6.49, 8.871, 19.704], [2.739, 9.182, 18.025], [7.651, 9.041, 23.361], [3.872, 9.037, 21.975], [10.238, 0.292, 22.261], [7.652, 2.04, 23.365], [2.615, 0.232, 20.035], [7.652, 5.541, 23.368], [2.401, 5.536, 23.37], [10.237, 7.291, 22.262], [3.545, 7.288, 23.793], [4.004, 0.28, 18.436], [3.55, 3.787, 23.795], [8.13, 9.3, 18.587], [4.986, 7.289, 22.265], [-0.014, 7.382, 20.194], [3.874, 5.539, 21.982], [9.495, 0.269, 17.898], [1.104, 7.288, 23.738], [10.241, 3.792, 22.265], [2.438, 5.478, 17.81], [1.442, 9.005, 19.631], [8.796, 0.289, 23.786], [9.123, 9.042, 21.969], [2.498, 7.246, 19.601], [3.544, 0.283, 23.788], [1.154, 2.048, 21.782], [0.347, 1.92, 10.306], [8.252, 1.763, 18.788], [5.559, 0.313, 20.025], [9.149, 7.336, 18.563], [4.991, 3.791, 22.269], [-0.09, 3.648, 20.109], [1.362, 1.942, 19.638], [8.053, 6.598, 16.981], [3.877, 2.041, 21.981], [1.15, 9.039, 21.779], [8.8, 3.789, 23.789], [4.986, 0.289, 22.263], [2.444, 3.761, 19.678], [3.646, 7.33, 17.59], [1.107, 3.791, 23.743], [2.038, 1.043, 13.15], [9.124, 5.541, 21.979], [0.462, -0.046, 16.481], [4.141, 0.303, 16.318], [1.696, 7.955, 12.197], [5.946, 9.617, 15.973], [1.376, 9.177, 14.455], [0.705, 8.556, 15.973], [0.353, 10.168, 12.477], [2.664, 1.764, 18.081], [5.826, 4.337, 14.982], [1.412, 4.974, 15.776], [7.613, 7.072, 19.776], [6.714, -0.12, 11.941], [5.206, 2.154, 18.162], [3.011, 3.445, 16.299], [4.497, 4.669, 13.76], [2.134, 1.343, 15.735], [7.521, 4.152, 19.116], [4.637, 7.824, 15.842], [3.816, 3.037, 13.393], [3.238, 7.778, 13.967], [1.32, 3.207, 14.277]]}, "notes_on_the_results": {"known_limit": "Where our DFT code holds a lanthanide's 4f shell in the core, it uses pslibrary's PAW files with an added f projector. That projector was set by agreement with VASP, so a repeat in VASP isn't wholly independent. "}, "run_times": ["melt and quench of 2 cells with the learned potential PET-MAD, 64 runs (165 atoms): 2,816 to 5,030 s each on 4 vCPUs (AMD EPYC, Intel Xeon).", "r²SCAN relaxation in our DFT code, 128 runs (165 atoms): 167 to 1,316 s each on 16 vCPUs (AMD EPYC, Intel Xeon).", "HSE06 single point in our DFT code, 4 runs (165 atoms): 504 to 948 s each on 16 vCPUs (AMD EPYC, Intel Xeon)."]}